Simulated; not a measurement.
{"title": "Mg in place of Al, by its depth in AlN(10-10)", "sort": "surface segregation", "process": "epitaxy on AlN from the vapour, or its doping, pretreatment or contamination", "equation": "Mg (deep) + Al (shallow) → Mg (shallow) + Al (deep)", "surface": "AlN(10-10): the unreconstructed m-plane. It is clean.", "series": [{"series": "surface segregation, as the crystal changes (dopant: Mg; its sublattice: cation sites; face: (10-10); cover: none)", "what_changes": "the crystal", "here": "AlN"}, {"series": "surface segregation, as the dopant changes (its sublattice: cation sites; crystal: AlN; face: (10-10); cover: none)", "what_changes": "the dopant", "here": "Mg"}, {"series": "surface segregation, as the face changes (dopant: Mg; its sublattice: cation sites; crystal: AlN; cover: none)", "what_changes": "the face", "here": "(10-10)"}], "method": {"slab": "The slab has 10 atomic layers, and was built at the bulk's r²SCAN+rVV10 lattice constants. Its lowest two layers are held, as is the underside's ending of H. The top's reconstruction and cover were chosen, and weren't tested against others. The dopant was relaxed from the lattice's sites. No other form, such as an interstitial, was searched for. For this record DFT relaxed all but the 48 held atoms of the slab's 176 (Al₇₉MgN₈₀H₁₆), in a periodic cell of 12.42 by 9.95 Å at 90° (1.23 nm²) that is 25 Å high.", "dft": "Plane-wave PAW DFT in our DFT code, with a cutoff of 510 eV (around which the plane waves fade out), a 2×2 mesh of k-points shifted from Γ by 0.5 and 0.5 of a step, Gaussian smearing of 0.02 eV and a dipole correction. Structures were converged on r²SCAN+rVV10's own forces, to 0.03 eV/Å unless a doubt says otherwise, by our optimiser, in which a learned potential only chooses the next point. Each energy is then a single point with a search for lower electronic states, magnetic ones included. The values in HSE06-D3(BJ), rev-vdW-DF2, RPBE and ωB97M-V are such single points on r²SCAN+rVV10's structures, and not those methods' own minima or saddles. RPBE has no dispersion term, so can put a state that dispersion binds, as it does a large adsorbed molecule, far too high.", "search": "Each slab was relaxed by DFT from the built lattice, with no search for rebuilt forms, so a lower form may exist."}, "known_errors": ["This sort of step missed our check against measurements. Against 6 measured segregation enthalpies on Si(001) and Ge(001), r²SCAN+rVV10 was off by 0.29 eV on average (53% of their mean size), and too low in 4. On the same structures the error was 0.30 eV (53%) in HSE06-D3(BJ), 0.26 eV (47%) in rev-vdW-DF2, 0.28 eV (51%) in RPBE. Of 9 differences over 0.3 eV between those cases, r²SCAN+rVV10 had the right sign in 8, and was off by 0.39 eV (72%) on average. The references are all one laboratory's, from growth that may not have reached equilibrium, and no compound was checked.", "On our structures, mostly of non-metals, VASP's single points repeated 133 of r²SCAN+rVV10's barriers to 0.008 eV on average (1% of their mean size), and 159 reaction energies to 0.012 eV (1%). A finer k-mesh moved such values by under 0.01 eV on average (under 1%), and by 0.17 eV at most.", "Segregation energies can depend more on the k-mesh than that average, where the dopant gives a carrier. A dopant can also give its carrier to the surface's own states, and its energy then needn't have levelled off by the deep reference's layer.", "Energies are electronic ones, extrapolated to no smearing, with no zero-point, thermal or entropy terms and no spin–orbit coupling. They hold for this slab and coverage, and the slab's size wasn't varied for this case."], "doubts": ["Some of these results are doubtful; see the notes after them."], "values": [{"quantity": "segregation energy to the top atomic layer", "definition": "The neutral slab's energy with the Mg atom there, less that with it in the sixth atomic layer, so it's negative where the shallower site is favoured. There is one Mg atom to 123 Å² of the face, so neither state is the dilute bulk's. A state whose carrier was spread out was also relaxed from the structure and moments of one in which it's trapped.", "eV": {"r²SCAN+rVV10": -1.77, "HSE06-D3(BJ)": -2.18, "rev-vdW-DF2": -1.42, "RPBE": -1.47}, "agreement": "The slab's 3 methods with dispersion agree on the sign, and span 0.76 eV, or 43% of r²SCAN+rVV10's value. RPBE, without dispersion, has the same sign as r²SCAN+rVV10."}, {"quantity": "segregation energy to the second atomic layer", "definition": "As for the value before, at this site.", "eV": {"r²SCAN+rVV10": -0.05, "HSE06-D3(BJ)": -0.45, "rev-vdW-DF2": 0.15, "RPBE": 0.09}, "agreement": "The slab's 3 methods with dispersion disagree on the sign, and span 0.60 eV. RPBE, without dispersion, has the opposite sign to r²SCAN+rVV10."}, {"quantity": "segregation energy to the third atomic layer", "definition": "As for the value before, at this site.", "eV": {"r²SCAN+rVV10": -0.5, "HSE06-D3(BJ)": -0.89, "rev-vdW-DF2": -0.28, "RPBE": -0.31}, "agreement": "The slab's 3 methods with dispersion agree on the sign, and span 0.61 eV, or 122% of r²SCAN+rVV10's value. RPBE, without dispersion, has the same sign as r²SCAN+rVV10."}, {"quantity": "segregation energy to the fourth atomic layer", "definition": "As for the value before, at this site.", "eV": {"r²SCAN+rVV10": -0.25, "HSE06-D3(BJ)": -0.61, "rev-vdW-DF2": -0.09, "RPBE": -0.13}, "agreement": "The slab's 3 methods with dispersion agree on the sign, and span 0.52 eV, or 208% of r²SCAN+rVV10's value. RPBE, without dispersion, has the same sign as r²SCAN+rVV10."}], "states": {"about": "All of these are r²SCAN+rVV10's, unless a key names another method. An atom's number is its place in the cell, and a bonded neighbour is any atom within about 1.3 times the sum of the covalent radii, which at a saddle can be a mere contact. Atoms' moments are Hirshfeld's. A slab's gap and edges are those of the whole thin slab at its k-points, surface states and underside included, so they aren't the material's own. Those points omit Γ, so they can overstate even the slab's gap, and serve only to compare states. The dipole is the whole cell's, and is positive where its positive end is on top.", "each": [{"state": "Mg in the top atomic layer", "formula": "Al₇₉MgN₈₀H₁₆", "forms_relaxed_by_dft": 1, "bonded_neighbours_Å": {"Mg2": "N22 1.98, N23 1.98, N6 2.04"}, "bader_charges_e": {"Mg2": 1.7}, "moments_muB": {"cell": 1.0, "N6": 0.75}, "gap_eV": {"r²SCAN+rVV10": 1.31, "HSE06-D3(BJ)": 2.3}, "band_edges_from_the_vacuum_eV": {"r²SCAN+rVV10": {"highest_filled": -5.57, "lowest_empty": -4.26}, "HSE06-D3(BJ)": {"highest_filled": -6.04, "lowest_empty": -3.73}}, "dipole_e_Å": 1.19, "positions_Å": "Mg2 4.66 2.28 19.23; N6 4.66 4.32 19.05; N22 3.00 1.84 18.22; N23 6.31 1.84 18.22"}, {"state": "Mg in the second atomic layer", "formula": "Al₇₉MgN₈₀H₁₆", "forms_relaxed_by_dft": 1, "bonded_neighbours_Å": {"Mg18": "N13 1.95, N22 2.02, N14 2.02, N46 2.12"}, "bader_charges_e": {"Mg18": 1.7}, "moments_muB": {"cell": 1.0, "N14": 0.71}, "gap_eV": {"r²SCAN+rVV10": 0.34, "HSE06-D3(BJ)": 1.28}, "band_edges_from_the_vacuum_eV": {"r²SCAN+rVV10": {"highest_filled": -5.32, "lowest_empty": -4.98}, "HSE06-D3(BJ)": {"highest_filled": -5.78, "lowest_empty": -4.5}}, "dipole_e_Å": 1.03, "positions_Å": "N13 1.42 -0.69 19.31; N14 4.77 -0.77 19.13; Mg18 3.03 -0.01 18.45; N22 3.11 2.00 18.30; N46 3.12 -0.63 16.42"}, {"state": "Mg in the third atomic layer", "formula": "Al₇₉MgN₈₀H₁₆", "forms_relaxed_by_dft": 1, "bonded_neighbours_Å": {"Mg34": "N53 1.99, N54 2.00, N38 2.05, N22 2.12"}, "bader_charges_e": {"Mg34": 1.69}, "moments_muB": {"cell": 1.0, "N6": 0.66}, "gap_eV": {"r²SCAN+rVV10": 0.29, "HSE06-D3(BJ)": 1.12}, "band_edges_from_the_vacuum_eV": {"r²SCAN+rVV10": {"highest_filled": -5.52, "lowest_empty": -5.24}, "HSE06-D3(BJ)": {"highest_filled": -5.93, "lowest_empty": -4.81}}, "dipole_e_Å": 1.25, "positions_Å": "N22 3.07 1.82 18.47; Mg34 3.09 2.43 16.44; N38 3.12 4.49 16.49; N53 1.44 1.84 15.51; N54 4.76 1.84 15.51"}, {"state": "Mg in the fourth atomic layer", "formula": "Al₇₉MgN₈₀H₁₆", "forms_relaxed_by_dft": 1, "bonded_neighbours_Å": {"Mg50": "N46 2.00, N78 2.02, N54 2.04, N47 2.10"}, "bader_charges_e": {"Mg50": 1.69}, "moments_muB": {"cell": 1.0, "N15": 0.51, "N47": 0.28}, "gap_eV": {"r²SCAN+rVV10": 0.35, "HSE06-D3(BJ)": 1.19}, "band_edges_from_the_vacuum_eV": {"r²SCAN+rVV10": {"highest_filled": -5.48, "lowest_empty": -5.13}, "HSE06-D3(BJ)": {"highest_filled": -5.92, "lowest_empty": -4.73}}, "dipole_e_Å": 1.22, "positions_Å": "N46 2.99 -0.65 16.57; N47 6.37 -0.67 16.62; Mg50 4.64 -0.04 15.61; N54 4.66 1.99 15.58; N78 4.67 -0.64 13.68"}, {"state": "Mg in the sixth atomic layer", "formula": "Al₇₉MgN₈₀H₁₆", "forms_relaxed_by_dft": 2, "bonded_neighbours_Å": {"Mg82": "N77 2.02, N78 2.03, N110 2.03, N86 2.04"}, "bader_charges_e": {"Mg82": 1.69}, "moments_muB": {"cell": 1.0, "N15": 0.14, "N16": 0.11}, "gap_eV": {"r²SCAN+rVV10": 0.04, "HSE06-D3(BJ)": 0.11}, "band_edges_from_the_vacuum_eV": {"HSE06-D3(BJ)": {"highest_filled": -5.95, "lowest_empty": -5.85}}, "dipole_e_Å": 1.06, "positions_Å": "N77 1.43 -0.65 13.86; N78 4.78 -0.65 13.87; Mg82 3.10 -0.04 12.90; N86 3.10 2.00 12.88; N110 3.10 -0.65 10.97"}]}, "notes_on_the_results": {"doubts": ["In the deep reference the dopant's carrier is spread out, while with the dopant in some shallower sites it's trapped on one other atom. Those values include that trapping, which a hybrid tends to favour.", "In at least one state a carrier lies partly on the slab's held underside, so the energies may differ from a thick crystal's."]}, "run_times": ["r²SCAN+rVV10 relaxation in our DFT code, with the learned potential PET-MAD choosing the steps, 6 runs (176 atoms): 527 to 3,121 s each on 16 vCPUs (AMD EPYC, Intel Xeon).", "r²SCAN+rVV10 single point in our DFT code, with a search for lower electronic states, 6 runs (176 atoms): 172 to 1,327 s each on 16 vCPUs (AMD EPYC, Intel Xeon).", "rev-vdW-DF2 single point in our DFT code, with a search for lower electronic states, 5 runs (176 atoms): 179 to 618 s each on 16 vCPUs (AMD EPYC).", "RPBE single point in our DFT code, with a search for lower electronic states, 5 runs (176 atoms): 171 to 534 s each on 16 vCPUs (AMD EPYC, Intel Xeon).", "HSE06-D3(BJ) single point in our DFT code, with a search for lower electronic states, 5 runs (176 atoms): 25 to 28 s each on one H200.", "ωB97M-V single point in our DFT code, with a search for lower electronic states (176 atoms): 66 s on one H200."]}